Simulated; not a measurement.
{"formula": "Ce2(CN2)NCl", "space_group": "Cmmm", "property": "lattice thermal conductivity", "of": {"temperature_K": 600}, "method": {"name": "the phonons' Boltzmann equation with three-phonon, four-phonon and isotope scattering but none by spins, and wave-like tunnelling between branches, on forces from r²SCAN", "program": "The DFT code, and phono3py 4.13, with our own scripts for the force constants, the four-phonon rates and the isotopes' scattering", "known_error": "In our test of r²SCAN near 300 K on 7 crystals with such strongly damped phonons, it was typically a factor of 1.4 from the measured value, and mostly too low. None of those was a metal or a magnet, or held hydrogen. Our first tests had four-phonon rates from the quartic constants alone. With this record's method, on r²SCAN's or r²SCAN+rVV10's forces from the DFT code, 68 crystals' conductivities near 300 K lay a median of 12% above their measured values, and missed them by a factor of 1.3 on average. Most of those have no molecular ion."}, "notes": ["The conductivity is a mean over directions, for the perfect lattice as it is at 0 K, whether or not that survives to this temperature.", "The force constants were fitted to the forces in 50 randomly displaced supercells, without the long-range forces of Born charges, for which the crystal's gap in r²SCAN is too narrow.", "The strongest bonds set the cubic forces' share, which says little of a loosely held atom.", "The carriers' medians are weighted by the heat that each mode carries, and that of the free path needn't be the product of the other two. These medians follow whichever modes still carry the heat, so more scattering can raise them.", "Branches are counted from the lowest at each wavevector.", "The phonons' mesh has 650 wavevectors, and a listed mode's share of the heat is that of all its equivalent wavevectors together. The modes nearest Γ also stand for the longer waves that the mesh misses, so their shares, and those of the lowest frequencies, depend on the mesh. The four-phonon rates are sampled at random, so the lifetime and share of a mode that is scattered mostly that way can be far off.", "Tunnelling between branches is in the conductivity, and is left out of the shares of the heat and of the medians.", "An element's sites are numbered in the order in which the structure lists them.", "The heat capacity and the diffusivity too are the vibrations' alone.", "Wavevectors q are in the reciprocal axes of the conventional cell.", "The remaining notes are on the crystal's structure and ground state.", "r²SCAN leaves the 4f electron of trivalent Ce at the Fermi level, which can make an insulator a metal. A partly filled 4f shell has several states in r²SCAN, and a calculation can end in one that is up to 0.1 eV per atom above the lowest.", "Beside the open 4f shell of trivalent Ce, Eu or Yb, the gap in r²SCAN usually opens at the 4f levels, and was 4 to 8 times too narrow in our tests on five oxides.", "r²SCAN can choose the wrong magnetic order, or give one to a crystal that really has none."], "caution": "Some of these results are doubtful; see the notes after them.", "structure": {"cell": {"a": 9.445, "b": 13.356, "c": 3.887}, "sites": [["Ce", "4g", 0.2101, 0, 0], ["Ce", "4j", 0, 0.3649, 0.5], ["C", "4e", 0.25, 0.25, 0], ["N", "4h", 0.3438, 0, 0.5], ["N", "8p", 0.173, 0.3238, 0], ["Cl", "4j", 0, 0.1232, 0.5]], "relaxed_in": "r²SCAN", "starting_structure": "a measured one from the Crystallography Open Database"}, "values": {"conductivity_W_per_m_K": 1.9, "conductivity_by_axis_W_per_m_K": {"a": 1.4, "b": 1.6, "c": 2.6}, "isotopically_pure_conductivity_W_per_m_K": 1.9, "conductivity_in_100_nm_grains_W_per_m_K": 1.6, "conductivity_by_axis_within_one_100_nm_grain_W_per_m_K": {"a": 1.2, "b": 1.4, "c": 2.3}, "frequency_below_which_heat_is_carried_in_100_nm_grains_cm-1": {"50%": 65, "90%": 189}, "percent_of_heat_by_the_lowest_three_branches_in_100_nm_grains": 61, "lattice_thermal_diffusivity_mm2_per_s": 0.88, "isochoric_heat_capacity_MJ_per_m3_K": 2.12, "heat_carriers": {"median_free_path_nm": 7.7, "median_speed_km_per_s": 2.3, "median_lifetime_ps": 3.2, "percent_of_heat_capacity_that_carries_half_the_heat": 1.6}, "frequency_below_which_heat_is_carried_cm-1": {"50%": 58, "90%": 159}, "percent_of_heat_by_frequency_cm-1": {"0 to 50": 43, "50 to 100": 35, "100 to 150": 11, "150 to 200": 3, "200 to 250": 2, "250 to 300": 2, "over 300": 3}, "percent_of_heat_by_branch": {"1": 15, "2": 27, "3": 24, "4": 6, "5": 3, "6": 3, "7 to 42": 21}, "modes_that_carry_the_most_heat": [{"branch": 3, "at": "q = (0, 0, 1/13)", "equivalent_wavevectors": 2, "frequency_cm-1": 33, "speed_km_per_s": 4.9, "lifetime_ps": 18, "percent_of_heat": 3.2}, {"branch": 3, "at": "q = (1/5, 0, 0)", "equivalent_wavevectors": 2, "frequency_cm-1": 33, "speed_km_per_s": 4.5, "lifetime_ps": 18, "percent_of_heat": 3.0}, {"branch": 2, "at": "q = (1/5, 0, 1/13)", "equivalent_wavevectors": 4, "frequency_cm-1": 25, "speed_km_per_s": 2.5, "lifetime_ps": 36, "percent_of_heat": 3.0}, {"branch": 3, "at": "q = (0, 1/5, 0)", "equivalent_wavevectors": 2, "frequency_cm-1": 27, "speed_km_per_s": 5.2, "lifetime_ps": 20, "percent_of_heat": 2.9}, {"branch": 3, "at": "q = (0, 1/5, 1/13)", "equivalent_wavevectors": 4, "frequency_cm-1": 38, "speed_km_per_s": 4.4, "lifetime_ps": 11, "percent_of_heat": 2.5}, {"branch": 3, "at": "q = (1/5, 1/5, 0)", "equivalent_wavevectors": 4, "frequency_cm-1": 42, "speed_km_per_s": 4.7, "lifetime_ps": 7.8, "percent_of_heat": 2.2}, {"branch": 2, "at": "q = (0, 1/5, 1/13)", "equivalent_wavevectors": 4, "frequency_cm-1": 22, "speed_km_per_s": 2.9, "lifetime_ps": 17, "percent_of_heat": 1.6}, {"branch": 2, "at": "q = (1/5, 1/5, 0)", "equivalent_wavevectors": 4, "frequency_cm-1": 24, "speed_km_per_s": 2.6, "lifetime_ps": 17, "percent_of_heat": 1.5}], "heat_capacity_weighted_anharmonic_linewidth_percent_of_frequency": 7.6, "that_linewidth_without_four_phonon_scattering_percent": 2.7, "cubic_forces_at_classical_thermal_displacements_percent_of_harmonic": 23, "four_phonon_percent_of_heat_carrying_phonons_scattering": 18, "tunnelling_percent_of_conductivity": 22}, "ground_state": {"method": "r²SCAN", "program": "dft", "energy_above_hull_meV_per_atom": 0, "magnetic_order": "ferromagnetic", "kind_of_order_is_decided_in_this_method": false}, "notes_on_the_results": {"notes": ["The isotopes' scattering is by Tamura's formula, with each atom's density of modes from our own sum over 23,809 wavevectors, in place of phono3py's widths.", "The four-phonon rates are our own sum of the golden rule. Beside the quartic constants, their amplitude has the cubic ones in second order, which cancel much of the quartic term where stiff bonds swing. Here four-phonon scattering still gives much of the mean linewidth. Small errors in the fitted constants can spoil that cancellation, so the linewidth may be too high, and the conductivity too low.", "Resonances, which the three-phonon rates already count, are subtracted from the four-phonon ones, and a rate that then falls below zero is set to zero.", "The forces are those of the ferromagnetic state that was calculated, at 0 K. Its spins then have less symmetry than the crystal, so the fit averages the force constants over their domains, and misses the harmonic forces by 3.3%. Heat that the spins carry is left out, and so is their scattering of phonons. That scattering would lower the lattice's part, above all where the spins are disordered. In our test at 300 K, MnF₂, MnO and MnTe, and NiO and Fe₂O₃ with a U, came out at 0.7 to 1.4 times their measured conductivities, but Cr₂O₃ at 3.4 times.", "The conductivity would be 24% higher without four-phonon scattering, and 6% lower in the relaxation-time approximation.", "Our own correction for the longest sound waves, which phono3py's mesh samples poorly, gives 8% of the conductivity.", "The grains' walls are taken to scatter every phonon. The conductivity in grains includes 0.40 W/(m K) of tunnelling, which was calculated again with the walls' scattering added to the modes' widths. The values by axis within one grain include tunnelling.", "Tunnelling isn't calculated again for the mean values without four-phonon scattering and with one isotope of each element, but is held at 0.40 W/(m K).", "By the fitted force constants, the lowest optical mode at Γ is 66 cm⁻¹, with 92% of its kinetic energy on Ce (64% on Ce1 and 28% on Ce2); and the lowest mode of the waves that double the cell, at q = (1/2, 1/2, 0), is 24 cm⁻¹, moving the atoms mostly along c, with 86% of its kinetic energy on Ce (50% on Ce1 and 36% on Ce2) and 11% on N. Under 40 cm⁻¹ the fit can be off by tens of cm⁻¹, and can hide a weak instability. A mode can be low because its atoms are heavy, so these shares needn't show which atom is held most loosely.", "At 600 K its phonons are strongly damped. Heat then also shifts their frequencies, which is left out, and can change the value by a third or more.", "The fitted force constants give no imaginary phonon.", "Its harmonic spectrum, by frozen waves, isn't settled, since shifts of the atoms by about 0.003 Å changed the energy or the moments by more than harmonic forces allow. So its stability isn't known, and the same may have spoilt the numbers here.", "The remaining notes are on the crystal's structure and ground state.", "The magnetic order is undecided, since an order that lay near or below parallel spins in rougher runs has no final run on this structure.", "A distortion to a lower symmetry shifts atoms by up to 0.02 Å, which is averaged out in the structure that is given."]}, "run_times": {"this_property": ["Drawing of randomly displaced supercells: 3 s on 4 vCPUs (AMD EPYC).", "r²SCAN single point, 53 runs (spin-polarised): from 6.2 min (84 atoms, 18 k-points) to 48 min (140 atoms, 12 k-points) on 16 vCPUs, summing to 18 h.", "r²SCAN single point (140 atoms, 18 k-points, spin-polarised): 25 min on 32 vCPUs (AMD EPYC).", "phono3py and our own script, phonon Boltzmann transport with three-phonon scattering and randomly sampled four-phonon processes, after a fit of force constants to given forces (14 atoms, 650 three-phonon q-points): 23 min on 16 vCPUs (Intel Xeon).", "Together these used 309 vCPU-hours."]}}